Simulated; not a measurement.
{"formula": "LaCu2In2", "space_group": "C2/m", "property": "optical response and colour of a metal", "method": {"name": "r²SCAN", "program": "dft", "known_error": "In our tests on 21 metals, its reflectance near 633 nm missed the measured one by 4 percentage points in the median, but by 19 to 28 in copper, TiN and AuAl₂, and in an earlier test by 38 in VN."}, "notes": ["The spectrum is that of independent particles, without local fields or spin–orbit coupling. The free electrons' damping isn't calculated, but taken as 0.1 eV. The transitions between bands are smeared by 0.1 eV, and their lifetimes, which would smooth peaks and dips, are left out.", "A reflectance is a flat surface's at normal incidence, and the colour is that of its mirror reflection in daylight. They and ε are means over polarisations. The film is free-standing and has that mean ε, and the sunlight is AM1.5G. The sphere is far smaller than the wavelength, and a value for a range is a mean over photon energy.", "r²SCAN puts the filled d bands of Cu too high, so any transitions from them begin too low, in a true metal by some tenths of an eV. r²SCAN misplaces the f levels of La, so the transitions from or to them are unreliable.", "The lowest plasmon is taken as the first energy at which ε₁ rises through zero with an ε₂ under 2, or under 5 if that zero is sharp. The strongest peak of energy loss can lie far higher. Over 8 eV ε₁ often grazes zero, so the plasmon can be many eV wide, and another zero could have counted. Its energy hasn't been tested against measurement."], "structure": {"cell": {"a": 10.572, "b": 4.297, "c": 4.971, "beta": 106.6}, "sites": [["La", "2a", 0, 0, 0], ["Cu", "4i", 0.2661, 0, 0.8736], ["In", "4i", 0.3519, 0, 0.4285]], "relaxed_in": "r²SCAN", "starting_structure": "a calculated one from the Alexandria database"}, "values": {"unscreened_plasma_energy_of_free_electrons_eV": 4.42, "least_unscreened_plasma_energy_over_polarisations_eV": 4.08, "polarisation_of_plasmon_and_onset": "in the direction in which the crystal conducts best", "lowest_plasmon_eV": 12.27, "interband_onset_eV": null, "reflectance_percent": {"450 nm": 49, "550 nm": 57, "633 nm": 57, "650 nm": 57}, "permittivity_at_633_nm": {"ε1": -2.5, "ε2": 21}, "interband_ε2": {"0.5 eV": 66, "0.75 eV": 43, "1 eV": 25, "1.25 eV": 21, "1.5 eV": 20, "2 eV": 20, "3 eV": 12, "5 eV": 7.4}, "plasmonic_quality_−ε1/ε2_at_633_nm": 0.12, "colour_CIELAB": {"L*": 80, "a*": -2, "b*": 7, "C*": 7}, "sunlight_absorbed_by_an_opaque_piece_percent": 41, "daylight_through_a_10_nm_film_percent": 26, "width_of_hyperbolic_range_eV": 0.0, "absorption_of_a_small_sphere_in_water_um2_per_um3": {"400 to 700 nm": 18, "700 to 1350 nm": 6.1}, "mean_interband_ε2_from_800_to_2500_nm": 32}, "ground_state": {"method": "r²SCAN", "program": "dft", "energy_above_hull_meV_per_atom": 25, "magnetic_order": "none"}, "notes_on_the_results": {"notes": ["The free electrons' plasma energy is 4.42 eV (4.6 at 24° from a, 4.6 along b and 4.1 at 40° from c). The plasmon is given for light polarised in the direction in which the crystal conducts best. With the transitions between bands, the lowest plasmon lies at 12.27 eV, where that polarisation's ε₁ rises through zero and ε₂, with the free electrons' part, is 0.44.", "For light polarised in the direction in which the crystal conducts best, the ε₂ of the transitions between bands is already over 1 at 0.3 eV, the lowest energy that is looked at, so no onset is given. A clear window, in which it stays under 1 just above the plasmon, is looked for only where the plasmon lies under 5 eV.", "At 633 nm, by axis, ε is −7.9 + 20i at 8° from a, −3.4 + 22i along b and 3.7 + 20i nearly perpendicular to the ab plane. Depending on the polarisation, the reflectance runs from 52 to 62%, a contrast of 10 points.", "The absorption of a small sphere of it in water has no strong, clear peak between 0.5 and 5 eV, but rises to 69 μm² per μm³ by 5 eV. The sphere's plasmon needs ε₁ near −3.5 and a small ε₂.", "From 2.33 eV to 3.28 eV, ε₁ is negative for one polarisation and positive for another, and that is the widest of several such stretches. But to count as hyperbolic it has to be larger in size than ε₂ in both, and no such range is 0.05 eV wide. Within that stretch it comes nearest at 2.60 eV, where ε is −5.8 + 10i at 12° from a and 2.9 + 14i at 29° from c."]}, "run_times": {"this_property": ["r²SCAN single point with independent-particle optics (5 atoms, 540 k-points, 44 empty bands, k·p interpolation between the k-points): 13 min on 4 vCPUs (AMD EPYC)."]}}